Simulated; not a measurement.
{"formula": "Ba5SrTe6", "space_group": "C2/m", "property": "lattice thermal conductivity", "of": {"temperature_K": 300}, "method": {"name": "the phonons' Boltzmann equation with three-phonon, four-phonon and isotope scattering, and wave-like tunnelling between branches, on forces from r²SCAN+rVV10", "program": "The DFT code, phono3py 4.13 and FourPhonon 1.3, with our own scripts for the force constants", "known_error": "In our test of r²SCAN near 300 K on 44 crystals that are bonded in three dimensions, it lay typically 13% above single crystals' measured values and 50% above polycrystals', and one in ten was off by a factor of 2."}, "notes": ["Ba and Sr are ordered here on sites with like surroundings, over which a real sample may mix them at random. The conductivity is the ordered model's. Scattering by disorder is left out, so the disordered alloy's may be several times lower, above all where it mixes unlike masses.", "The conductivity is a mean over directions, for the perfect lattice as it is at 0 K, whether or not that survives to this temperature.", "The force constants were fitted to the forces in 118 randomly displaced supercells, with Born charges found by perturbation theory with r²SCAN.", "The strongest bonds set the cubic forces' share, which says little of a loosely held atom.", "The carriers' medians are weighted by the heat that each mode carries, and that of the free path needn't be the product of the other two. These medians follow whichever modes still carry the heat, so more scattering can raise them.", "Branches are counted from the lowest at each wavevector.", "The phonons' mesh has 810 wavevectors, and a listed mode's share of the heat is that of all its equivalent wavevectors together. The modes nearest Γ also stand for the longer waves that the mesh misses, so their shares, and those of the lowest frequencies, depend on the mesh.", "Tunnelling between branches is in the conductivity, and is left out of the shares of the heat and of the medians.", "This cell is nearly made up of copies of a smaller one, whose branches it folds together, so tunnelling's share isn't settled. In our test, on structures that a learned potential relaxed and with its forces, practically pure MgO, Si and AlN in cells of 16 to 64 atoms got 11 to 25% less conductivity than in their own cells, and up to 22% of it counted as tunnelling, against under 1%.", "An element's sites are numbered in the order in which the structure lists them.", "Wavevectors q are in the reciprocal axes of the conventional cell. After ≡ comes the shortest equivalent one.", "The values leave out spin–orbit coupling.", "The remaining notes are on the crystal's structure and ground state.", "The gap in r²SCAN+rVV10 is typically 20 to 30% too narrow, by our tests.", "With spin–orbit coupling a gap in r²SCAN+rVV10 is usually too narrow, so it needn't be nearer the real one than the gap without."], "values": {"conductivity_W_per_m_K": 5.8, "conductivity_by_axis_W_per_m_K": {"a": 6.1, "b": 5.5, "c": 6.0}, "principal_conductivities_W_per_m_K": [5.5, 5.8, 6.1], "isotopically_pure_conductivity_W_per_m_K": 5.9, "conductivity_in_100_nm_grains_W_per_m_K": 4.0, "conductivity_by_axis_within_one_100_nm_grain_W_per_m_K": {"a": 4.2, "b": 3.7, "c": 4.2}, "frequency_below_which_heat_is_carried_in_100_nm_grains_cm-1": {"50%": 52, "90%": 85}, "percent_of_heat_by_the_lowest_three_branches_in_100_nm_grains": 37, "lattice_thermal_diffusivity_mm2_per_s": 6.0, "isochoric_heat_capacity_MJ_per_m3_K": 0.97, "heat_carriers": {"median_free_path_nm": 33, "median_speed_km_per_s": 1.6, "median_lifetime_ps": 17, "percent_of_heat_capacity_that_carries_half_the_heat": 6.5}, "frequency_below_which_heat_is_carried_cm-1": {"50%": 46, "90%": 79}, "percent_of_heat_by_frequency_cm-1": {"0 to 10": 3, "10 to 20": 12, "20 to 30": 12, "30 to 40": 13, "40 to 50": 16, "50 to 60": 15, "60 to 70": 11, "70 to 80": 9, "80 to 90": 5, "over 90": 5}, "percent_of_heat_by_branch": {"1": 22, "2": 14, "3": 13, "4": 5, "5": 5, "6": 5, "7 to 36": 35}, "modes_that_carry_the_most_heat": [{"branch": 1, "at": "q = (0, 1/5, 0)", "equivalent_wavevectors": 2, "frequency_cm-1": 7, "speed_km_per_s": 1.6, "lifetime_ps": 850, "percent_of_heat": 1.4}, {"branch": 3, "at": "q = (0, 0, 1/9)", "equivalent_wavevectors": 2, "frequency_cm-1": 14, "speed_km_per_s": 3.1, "lifetime_ps": 180, "percent_of_heat": 1.1}, {"branch": 3, "at": "q = (1/9, 0, 0)", "equivalent_wavevectors": 2, "frequency_cm-1": 14, "speed_km_per_s": 3.1, "lifetime_ps": 180, "percent_of_heat": 1.1}, {"branch": 1, "at": "q = (1/9, 0, −1/9)", "equivalent_wavevectors": 2, "frequency_cm-1": 8, "speed_km_per_s": 1.5, "lifetime_ps": 650, "percent_of_heat": 1.0}, {"branch": 1, "at": "q = (1/9, 1/5, 0)", "equivalent_wavevectors": 4, "frequency_cm-1": 10, "speed_km_per_s": 1.7, "lifetime_ps": 310, "percent_of_heat": 1.0}, {"branch": 2, "at": "q = (1/9, 0, −1/9)", "equivalent_wavevectors": 2, "frequency_cm-1": 8, "speed_km_per_s": 1.5, "lifetime_ps": 630, "percent_of_heat": 1.0}, {"branch": 1, "at": "q = (0, 1/5, 1/9)", "equivalent_wavevectors": 4, "frequency_cm-1": 10, "speed_km_per_s": 1.6, "lifetime_ps": 300, "percent_of_heat": 1.0}, {"branch": 1, "at": "q = (1/9, 1/5, 1/9)", "equivalent_wavevectors": 4, "frequency_cm-1": 13, "speed_km_per_s": 1.5, "lifetime_ps": 290, "percent_of_heat": 0.6}], "heat_capacity_weighted_anharmonic_linewidth_percent_of_frequency": 0.9, "cubic_forces_at_classical_thermal_displacements_percent_of_harmonic": 21, "four_phonon_percent_of_heat_carrying_phonons_scattering": 15, "tunnelling_percent_of_conductivity": null}, "structure": {"cell": {"a": 8.526, "b": 14.764, "c": 8.524, "beta": 109.49}, "sites": [["Ba", "2a", 0, 0, 0], ["Ba", "4g", 0, 0.3319, 0], ["Ba", "4h", 0, 0.1662, 0.5], ["Sr", "2d", 0, 0.5, 0.5], ["Te", "4i", 0.2563, 0, 0.7464], ["Te", "8j", 0.2447, 0.337, 0.7453]], "relaxed_in": "r²SCAN+rVV10", "starting_structure": "a calculated one from the Alexandria database"}, "ground_state": {"method": "r²SCAN+rVV10", "program": "dft", "energy_above_hull_meV_per_atom": 6, "magnetic_order": "none"}, "notes_on_the_results": {"notes": ["The direction of the lowest principal value lies along b.", "The conductivity would be 24% higher without four-phonon scattering, and 2% lower in the relaxation-time approximation.", "Our own correction for the longest sound waves, which phono3py's mesh samples poorly, gives 5% of the conductivity.", "The grains' walls are taken to scatter every phonon. The conductivity in grains includes 0.31 W/(m K) of tunnelling, which was calculated again with the walls' scattering added to the modes' widths. The values by axis within one grain include tunnelling.", "Tunnelling isn't calculated again for the mean values without four-phonon scattering and with one isotope of each element, but is held at 0.30 W/(m K).", "By the fitted force constants, the lowest optical mode at Γ is 58 cm⁻¹, with 50% of its kinetic energy on Te (50% on Te2) and 50% on Ba (25% on Ba2 and 24% on Ba3); and the lowest mode of the waves that double the cell, at the zone-boundary point q = (1, 0, 0) ≡ (0, 1, 0), is 33 cm⁻¹, with 53% of its kinetic energy on Ba (27% on Ba3 and 26% on Ba2) and 47% on Te (47% on Te2). Under 40 cm⁻¹ the fit can be off by tens of cm⁻¹, and can hide a weak instability. A mode can be low because its atoms are heavy, so these shares needn't show which atom is held most loosely.", "A separate calculation of its harmonic spectrum, by frozen waves, found no imaginary mode at its own wavevectors."]}, "run_times": {"this_property": ["Drawing of randomly displaced supercells: 1 s on 4 vCPUs (AMD EPYC).", "r²SCAN+rVV10 single point, 122 runs: from 9 s (48 atoms, 2 k-points) to 50 s (60 atoms, 12 k-points) on 16 vCPUs (AMD EPYC), summing to 35 min.", "r²SCAN DFPT permittivity and Born charges with their ground state (12 atoms, 36 k-points, further k-points of its own for the field's response): 47 s on 16 vCPUs (AMD EPYC).", "phono3py and FourPhonon, phonon Boltzmann transport with three-phonon scattering and randomly sampled four-phonon processes, after a fit of force constants to given forces (12 atoms, 810 three-phonon q-points): 7.0 min on 16 vCPUs (AMD EPYC).", "Together these used 11 vCPU-hours."]}}